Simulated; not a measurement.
{"formula": "Sm3CoGaS7", "space_group": "P6_3", "property": "altermagnetism and spin splitting", "method": {"name": "r²SCAN", "program": "our DFT code", "known_error": "Its classing of a given order agreed with a second analysis for all 137 antiferromagnets in our tests, so it is as sure as the calculated order and structure."}, "notes": ["These values belong to the calculated collinear order, which may well not be the real one, and another order would have others.", "The class leaves out the moments of the 4f electrons that are held in the core, and so holds only while those have no order of their own.", "The remaining notes are on the crystal's structure and ground state.", "Sm is calculated as trivalent, with its 4f electrons held in the core, so their moment and levels are left out. Its PAW file is pslibrary's, regenerated with an added f projector that was set by agreement with VASP.", "Sm's empty 4f level may really lie below the conduction band, and narrow the gap.", "r²SCAN can choose the wrong magnetic order, or give one to a crystal that really has none."], "caution": "The crystal's structure or ground state is in some doubt; see the notes after the results.", "structure": {"cell": {"a": 9.769, "c": 6.184}, "sites": [["Sm", "6c", 0.1559, 0.3766, 0], ["Co", "2a", 0, 0, 0.1802], ["Ga", "2b", "1/3", "2/3", 0.5755], ["S", "2b", "1/3", "2/3", 0.2127], ["S", "6c", 0.0902, 0.5679, 0.7269], ["S", "6c", 0.0996, 0.2324, 0.4142]], "relaxed_in": "r²SCAN", "starting_structure": "a calculated one from the Materials Project"}, "values": {"is_altermagnet_without_4f_moments": false, "largest_spin_moment_within_a_sphere_without_4f_moments_μB": 2.44, "best_other_order_less_best_altermagnet_meV_per_magnetic_atom": -3.5}, "ground_state": {"method": "r²SCAN", "program": "our DFT code", "energy_above_hull_meV_per_atom": 16, "magnetic_order_without_4f_moments": "antiferromagnetic", "kind_of_order_is_decided_in_this_method": false}, "notes_on_the_results": {"notes": ["In the calculated order, spins are parallel out to 9.28 Å, and opposed in 2/3 of the Co–Co pairs at 9.77 Å and in 2/3 at 10.25 Å. The real crystal's pattern can be another.", "It isn't an altermagnet, since a translation takes one spin's atoms to the other's, which makes the two spins' bands the same at every k-point. Of the orders that were searched, the best altermagnet lies 3.5 meV per Co higher. That compares the best order of each sort on the structure and k-points of the search's rougher runs, and so leaves out what each gains by relaxing.", "The remaining notes are on the crystal's structure and ground state.", "In its magnetic order, a distortion shifts atoms by up to 0.02 Å, which is averaged out in the structure that is given.", "Without a U, the gap in r²SCAN of a compound with moments on an open d shell can be several times too narrow."]}}